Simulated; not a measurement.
{"formula": "C11H20Cl2GeN2", "space_group": "Cc", "property": "effective masses", "method": {"name": "r²SCAN+rVV10 without spin–orbit coupling or phonons, as the bare bands' conductivity masses, averaged over each edge's carriers at 300 K", "program": "The DFT code and BoltzTraP2 26.3.1"}, "notes": ["A carrier's mass is the harmonic mean over directions.", "The distance to the next band is the least at one k-point, among the states within 0.1 eV of the edge.", "A density-of-states mass gives the effective density of states at 300 K, and can lie under the conductivity mass where a band isn't parabolic.", "Values are capped at 50 mₑ. A heavier mass is only rough, and the interpolation's noise can make it far too light.", "Coordinates of k are in the reciprocal axes of the conventional cell.", "The remaining notes are on the crystal's structure and ground state.", "In a crystal of molecules, the gap in r²SCAN+rVV10 was typically 35 to 45% narrower than by G₀W₀ in our tests."], "values": {"electron_mass_mₑ": 5.5, "electron_masses_by_direction_mₑ": {"at 3° from c": 4.4, "at 3° from the normal to the bc plane": 5.3, "along b": 7.8}, "electron_density_of_states_mass_mₑ": 4.4, "effective_density_of_conduction_states_at_300_K_per_cm3": 2.3e+20, "conduction_bottom_at": "Γ", "distance_to_the_next_conduction_band_eV": 0.0, "hole_mass_mₑ": 28, "hole_masses_by_direction_mₑ": {"at 3° from [101]": 16, "at 15° from [10−1]": 40, "along b": "over 50"}, "hole_density_of_states_mass_mₑ": 15, "effective_density_of_valence_states_at_300_K_per_cm3": 1.5e+21, "valence_top_at": "zone-boundary point k = (1, 0, 0)", "distance_to_the_next_valence_band_eV": 0.0}, "structure": {"cell": {"a": 13.919, "b": 9.238, "c": 11.288, "beta": 106.16}, "sites": [["N", "4a", 0.0001, 0.0071, 0.0018], ["N", "4a", 0.1411, 0.0328, 0.1411], ["H", "4a", 0.1303, 0.3963, 0.0916], ["H", "4a", 0.1621, 0.1149, 0.8579], ["H", "4a", 0.169, 0.0743, 0.3877], ["H", "4a", 0.1686, 0.3252, 0.2424], ["H", "4a", 0.2427, 0.2978, 0.1393], ["H", "4a", 0.2567, 0.4188, 0.863], ["H", "4a", 0.2776, 0.0361, 0.9362], ["H", "4a", 0.2747, 0.1087, 0.2482], ["H", "4a", 0.2687, 0.2183, 0.7222], ["H", "4a", 0.3065, 0.0994, 0.6195], ["H", "4a", 0.2986, 0.403, 0.3991], ["H", "4a", 0.3127, 0.4673, 0.018], ["H", "4a", 0.3733, 0.1042, 0.7772], ["H", "4a", 0.365, 0.4048, 0.7136], ["H", "4a", 0.389, 0.2138, 0.4866], ["H", "4a", 0.4258, 0.4278, 0.2523], ["H", "4a", 0.4256, 0.3226, 0.9302], ["H", "4a", 0.4214, 0.2492, 0.3487], ["H", "4a", 0.4964, 0.4095, 0.7715], ["H", "4a", 0.4923, 0.1266, 0.4566], ["Ge", "4a", 0.0868, 0.2875, 0.6277], ["C", "4a", 0.0195, 0.1547, 0.0123], ["C", "4a", 0.0739, 0.0677, 0.5818], ["C", "4a", 0.1092, 0.1704, 0.0998], ["C", "4a", 0.166, 0.304, 0.1464], ["C", "4a", 0.2085, 0.0182, 0.8632], ["C", "4a", 0.2335, -0.0074, 0.742], ["C", "4a", 0.2988, 0.1113, 0.7124], ["C", "4a", 0.3157, 0.4841, 0.9235], ["C", "4a", 0.4164, 0.4373, 0.9088], ["C", "4a", 0.4272, 0.4588, 0.7793], ["C", "4a", 0.4516, 0.2287, 0.447], ["Cl", "4a", 0.0819, 0.3577, 0.4295], ["Cl", "4a", 0.4194, 0.1734, 0.1128]], "relaxed_in": "r²SCAN+rVV10", "starting_structure": "a measured one from the Crystallography Open Database"}, "ground_state": {"method": "r²SCAN+rVV10", "program": "dft", "energy_above_hull_meV_per_atom": 133, "magnetic_order": "none"}, "notes_on_the_results": {"notes": ["The valence band comes within 0.02 eV of its top at Γ too.", "Holes, whose edge lies at the zone-boundary point k = (1, 0, 0): 15.5 mₑ at 3° from [101], 40.2 at 15° from [10−1] and 51 along b, with a harmonic mean of 27.6. Their band comes within 0.02 eV of that edge at Γ, where the gap counts as direct. Their density-of-states mass, with all bands and valleys, is 15.4 mₑ. At the edge's own wavevector, the next band lies 0.05 eV lower. Among the states within 0.1 eV of the edge, that vertical distance falls to zero."], "on_the_method": {"known_error": "We have no test on crystals of molecules or on bands as narrow as its electrons' and holes', whose masses depend strongly on the functional, and whose real carriers often hop as small polarons."}}, "run_times": {"this_property": ["r²SCAN+rVV10 single point with band energies, 5 runs (72 atoms, 18 k-points): from 27 s (bands at 25 k-points) to 3.3 min (bands at 320 k-points) on 16 vCPUs, summing to 9.8 min.", "BoltzTraP2, band interpolation and Boltzmann transport (72 atoms, 6 bands, 207 irreducible k-points): 6 s on 4 vCPUs (Intel Xeon).", "Together these used 2.6 vCPU-hours."]}}